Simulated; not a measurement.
{"formula": "CaAg", "space_group": "Cmcm", "property": "plasma frequency and Fermi velocity", "method": {"name": "r²SCAN", "program": "The DFT code and BoltzTraP2 26.3.1", "known_error": "In our tests on 28 metals, its plasma frequencies missed the measured ones by 13% in the median and were mostly too high, most of all in the magnets Fe and FeSn, at 1.7 and 2.6 times the measured."}, "notes": ["BoltzTraP2 interpolated the bands from 808 irreducible k-points. The sums over the Fermi surface are at 300 K, without spin–orbit coupling. The plasma frequency is Drude's, unscreened. All electrons are taken to have one mean free path λ, which isn't calculated. Correlations that make electrons heavier are left out."], "values": {"plasma_frequency_eV": 5.03, "rms_fermi_velocity_1e5_m_per_s": 6.33, "resistivity_times_mean_free_path_1e-16_ohm_m2": 13.8, "lowest_plasma_frequency_eV": 4.39, "highest_plasma_frequency_eV": 5.99, "resistivity_times_mean_free_path_along_best_axis_1e-16_ohm_m2": 10.3, "resistivity_times_mean_free_path_along_worst_axis_1e-16_ohm_m2": 17.6}, "structure": {"cell": {"a": 4.102, "b": 11.287, "c": 4.63}, "sites": [["Ca", "4c", 0, 0.1416, 0.25], ["Ag", "4c", 0, 0.4267, 0.25]], "relaxed_in": "r²SCAN", "starting_structure": "a measured one from the Crystallography Open Database"}, "ground_state": {"method": "r²SCAN", "program": "dft", "energy_above_hull_meV_per_atom": 0, "magnetic_order": "none"}, "notes_on_the_results": {"notes": ["The plasma frequency is 5.99 eV along c, 4.56 along b and 4.39 along a, with a root mean square of 5.03.", "The resistivity times λ is 10.3 × 10⁻¹⁶ Ω m² along c, 15.7 along b and 17.6 along a, with a harmonic mean of 13.8."]}, "run_times": {"this_property": ["r²SCAN single point with band energies, 4 runs (4 atoms, 420 k-points): from 7 s (bands at 132 k-points) to 22 s (bands at 320 k-points) on 4 vCPUs, summing to 60 s.", "r²SCAN single point with band energies (4 atoms, 420 k-points, bands at 808 k-points): 7 s on 16 vCPUs (AMD EPYC).", "BoltzTraP2, band interpolation and Boltzmann transport, 3 runs (4 atoms, 4 bands): from 5 s (318 irreducible k-points) to 6 s (808 irreducible k-points) on 4 vCPUs (AMD EPYC), summing to 17 s.", "Together these used 7.0 vCPU-minutes."]}}